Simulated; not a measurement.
{"formula": "MnCo4Ga5", "space_group": "P4/mmm", "property": "altermagnetism and spin splitting", "method": {"name": "r²SCAN", "program": "dft", "known_error": "Its classing of a given order agreed with a second analysis for all 137 antiferromagnets in our tests, so it is as sure as the calculated order and structure."}, "notes": ["The remaining notes are on the crystal's structure and ground state.", "r²SCAN puts the magnetic metals Cr, Fe and Co too low in energy beside many of their compounds, so one that has been made can seem unstable, most of all where that element is among its competing phases.", "r²SCAN can give a metal moments that are too large, or that the real one lacks, and can choose the wrong order."], "structure": {"cell": {"a": 2.888, "c": 14.476}, "sites": [["Mn", "1a", 0, 0, 0], ["Co", "2g", 0, 0, 0.2092], ["Co", "2g", 0, 0, 0.4034], ["Ga", "1d", 0.5, 0.5, 0.5], ["Ga", "2h", 0.5, 0.5, 0.1142], ["Ga", "2h", 0.5, 0.5, 0.3069]], "relaxed_in": "r²SCAN", "starting_structure": "a calculated one from the Alexandria database"}, "values": {"is_altermagnet": false, "largest_spin_moment_within_a_sphere_μB": 3.18}, "ground_state": {"method": "r²SCAN", "program": "dft", "energy_above_hull_meV_per_atom": 33, "magnetic_order": "antiferromagnetic"}, "notes_on_the_results": {"notes": ["In the calculated order, spins are opposed in all of the Co2–Co2 pairs at 2.80 Å and in all of the Co1–Co2 pairs at 2.81 Å. An element's sites are numbered as they come in the structure. The real crystal's pattern can be another.", "It isn't an altermagnet, since a translation takes one spin's atoms to the other's, which makes the two spins' bands the same at every k-point. None of the orders that were searched is one."]}}